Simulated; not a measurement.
{"formula": "Ge4SeS3", "space_group": "P-1", "property": "a dopant's or impurity's charge states, levels and formation energy", "of": {"defect": "Te on Se's site"}, "series": ["Guests on Se's site in Ge4SeS3 (P-1)", "Te on Se's site in different crystals"], "results": {"r²SCAN+rVV10": {"method": {"name": "r²SCAN+rVV10 supercell at one k-point, searched from several starting structures in PBEsol, corrected for its size, and set against HSE06's band edges, with the energies of the states that are stable or nearly so from a larger supercell of 144 atoms at four k-points", "program": "VASP 6.6.1 for the supercells and the alignment of the band edges, and our DFT code for the host's permittivities, gap in HSE06 and competing phases, with our own scripts for the search, the relaxations and the size correction", "known_error": "As it's run here, against 16 measured levels of s and p elements on a site (12 in Si or Ge), this method was 0.09 eV off on average, or 7% of the gap (34% at worst), where guessing mid-gap is 31% off. That passed our mark. It gave no value for 2 more. The tests of the method as it's run here weren't blind: the calculation, and our rules for which values count, were refined after results on those cases had been seen, though nothing was fitted to them. Formation energies were checked only for 8 interstitial 3d metals in Si, and were 0.43 eV (16%) from measured ones on average, and mostly too low.", "formation_energies": "They are VASP's, all lowered by 0.01 eV, which is our DFT code's difference from it on single points at a charge of 0, each with its own elements. That is because VASP's PAW files here are lighter."}, "values": {"host_band_gap_in_HSE06_eV": 1.62, "stable_charges": [0], "transition_levels": [], "formation_energy_with_fermi_level_at_valence_band_top_eV": {"0": 0.31}, "formation_energy_with_fermi_level_in_mid_gap_eV": 0.31, "growth_for_these_energies": {"favours_the_defect": "most", "chemical_potentials_from_elements_at_0_K_eV": {"Te": -0.13, "Se": -0.48}, "in_equilibrium_with": ["the phases into which the crystal would decompose, in its place", "solid GeTe from Alexandria", "solid GeSe from Alexandria"]}}, "bader_charges": {"method": "Bader's partition of r²SCAN+rVV10's density in our DFT code, on VASP's structures and spins, in units of e. They are usually much smaller than formal charges.", "by_the_cell's_charge": {"0": {"guest": -0.38, "atom_that_it_replaces": -0.68, "nearest_neighbours": [{"element": "Ge", "count": 5, "mean_charge": 0.75, "in_the_perfect_crystal": 0.8}]}}}, "second_code": {"method": "Our DFT code repeated the stable states in r²SCAN+rVV10 as single points on VASP's structures and spins, with its own PAW files and its own energies of the elements. It then searched each for a lower electronic state, with the spin free and the atoms held. The structures, the band edges, any change in a larger supercell and any hydrogen-like estimate are taken from the first calculation, so those aren't checked.", "formation_energy_from_the_elements_in_mid_gap": {"VASP_eV": 0.67, "dft_eV": 0.66, "difference_as_percent": -0.7}, "search_by_charge": {"0": "It found no state more than 0.05 eV lower."}}}, "HSE06": {"method": {"name": "HSE06 supercell at one k-point, with the atoms relaxed from where r²SCAN+rVV10 left them after a search in PBEsol, and corrected for its size, with r²SCAN+rVV10's changes of energy in a larger supercell of 144 atoms at four k-points", "program": "Our DFT code, after the semilocal runs in VASP 6.6.1, with our own scripts for the search, the relaxations and the size correction", "known_error": "As it's run here, against 18 measured levels of s and p elements on a site (13 in Si or Ge), this method was 0.08 eV off on average, or 9% of the gap (36% at worst), and mostly too high, where guessing mid-gap is 32% off. That passed our mark. The tests of the method as it's run here weren't blind: the calculation, and our rules for which values count, were refined after results on those cases had been seen, though nothing was fitted to them."}, "values": {"host_band_gap_eV": 1.64, "stable_charges": [0], "transition_levels": []}}, "DD-RSH-CAM": {"method": {"name": "DD-RSH-CAM supercell at one k-point, with the atoms relaxed from where r²SCAN+rVV10 left them after a search in PBEsol, and corrected for its size, with r²SCAN+rVV10's changes of energy in a larger supercell of 144 atoms at four k-points", "program": "Our DFT code, after the semilocal runs in VASP 6.6.1, with our own scripts for the search, the relaxations and the size correction", "known_error": "As it's run here, against 16 measured levels of s and p elements on a site (13 in Si or Ge), this method was 0.10 eV off on average, or 10% of the gap (42% at worst), and mostly too high, where guessing mid-gap is 31% off. That passed our mark. It gave no value for 2 more. The tests of the method as it's run here weren't blind: the calculation, and our rules for which values count, were refined after results on those cases had been seen, though nothing was fitted to them."}, "values": {"host_band_gap_eV": 1.57, "stable_charges": [0], "transition_levels": []}}}, "agreement": "The functionals r²SCAN+rVV10, HSE06 and DD-RSH-CAM agree that this defect stays neutral, with no donor or acceptor level. These results aren't independent: the hybrids start from r²SCAN+rVV10's structures and spins, or from each other's, and try no other charge, and r²SCAN+rVV10 takes HSE06's band edges.", "formation_energy_from_the_elements_in_mid_gap": {"about": "The guest comes from its element at 0 K, and any atom that it replaces returns to its own, so no compound limits their chemical potentials. The Fermi level is in the middle of HSE06's gap, and each method has its own lowest charge there. The elements have r²SCAN's structures and magnetic orders in each method, but for weak moments and moves worth under 0.05 eV, and any change that r²SCAN found in a larger supercell is added in each. Unless it's noted otherwise, the r²SCAN and rev-vdW-DF2 values are VASP's, shifted by our DFT code's difference from it on single points in r²SCAN. The HSE06 value comes from the same code and supercells as its levels, with no dispersion forces. The rev-vdW-DF2 value comes from single points in VASP on r²SCAN's structures and spins, at each charge within 0.5 eV of the lowest in r²SCAN. HSE06's and rev-vdW-DF2's formation energies haven't been checked against measurements.", "r²SCAN+rVV10": {"program": "VASP, shifted towards our DFT code", "charge": 0, "energy_eV": 0.66}, "HSE06": {"program": "our DFT code", "charge": 0, "energy_eV": 0.62, "by_charge_with_fermi_level_at_valence_band_top_eV": {"0": 0.62}}, "rev-vdW-DF2": {"program": "VASP, shifted towards our DFT code", "charge": 0, "energy_eV": 0.65}, "agreement": {"on_the_sign": "they agree", "spread_eV": 0.04, "spread_as_percent_of_the_mean_size": 6}}, "explaining_quantities": {"about": "These are for the first supercell, and the charges that came out stable, except those whose energy is only an estimate. Each functional relaxes from the last one's structure, and stops once it's predicted to gain under 8 meV more (16 in r²SCAN, after its first step), so distances may be a few hundredths of an Å off its own minimum, or still the last one's. One k-point can split bonds that should be equal, by as much as 6% for a soft centre in a narrow gap, and so a splitting of that size doesn't show a real distortion. A guest's move off its site may be false too. Orbitals are Kohn–Sham ones at the supercell's one k-point, which misses the band edges, and count from that functional's own valence-band top with no correction for the cell's charge, so they aren't transition levels. The nearest atoms needn't all be bonded.", "host_band_edges_on_r²SCAN+rVV10's_structure_with_the_mean_potentials_aligned": {"r²SCAN+rVV10": {"valence_band_top_eV": 0.0, "conduction_band_bottom_eV": 1.24}, "HSE06": {"valence_band_top_eV": -0.19, "conduction_band_bottom_eV": 1.43}}, "host_static_permittivity_in_r²SCAN_principal_values": [16.8, 17.2, 20.9], "r²SCAN+rVV10": {"moments_and_shares": "within VASP's atomic spheres", "nearest_atoms_of_the_replaced_atom_Å": {"Ge": [2.54, 2.55, 2.57]}, "by_charge": {"0": {"no_atom_moved_in_this_functional": true, "nearest_atoms_Å": {"Ge": [2.7, 2.72, 2.76, 3.25, 3.26, 3.34]}, "guest_off_its_site_Å": 0.1, "largest_move_of_a_host_atom_Å": 0.15, "the_cell's_moment_μB": 0, "highest_filled_orbital": {"eV": -0.18, "percent_on_the_guest": 5}, "lowest_empty_orbital": {"eV": 1.33, "percent_on_the_guest": 1}}}}, "HSE06": {"moments_and_shares": "Hirshfeld's and Voronoi's, in our DFT code", "nearest_atoms_of_the_replaced_atom_Å": {"Ge": [2.54, 2.55, 2.56]}, "by_charge": {"0": {"no_atom_moved_in_this_functional": true, "nearest_atoms_Å": {"Ge": [2.7, 2.72, 2.76, 3.25, 3.26, 3.33]}, "guest_off_its_site_Å": 0.1, "largest_move_of_a_host_atom_Å": 0.15, "the_cell's_moment_μB": 0, "highest_filled_orbital": {"eV": -0.17, "percent_on_the_guest": 5}, "lowest_empty_orbital": {"eV": 1.74, "percent_on_the_guest": 1}}}}, "DD-RSH-CAM": {"moments_and_shares": "Hirshfeld's and Voronoi's, in our DFT code", "nearest_atoms_of_the_replaced_atom_Å": {"Ge": [2.54, 2.55, 2.57]}, "by_charge": {"0": {"no_atom_moved_in_this_functional": true, "nearest_atoms_Å": {"Ge": [2.71, 2.73, 2.77, 3.24, 3.25, 3.33]}, "guest_off_its_site_Å": 0.1, "largest_move_of_a_host_atom_Å": 0.15, "the_cell's_moment_μB": 0, "highest_filled_orbital": {"eV": -0.17, "percent_on_the_guest": 6}, "lowest_empty_orbital": {"eV": 1.68, "percent_on_the_guest": 1}}}}}, "structure": {"host": {"relaxed_in": "r²SCAN+rVV10", "relaxed_by": "our DFT code", "cell": {"a": 5.773, "b": 5.773, "c": 11.269, "alpha": 101.96, "beta": 101.63, "gamma": 101.46}, "sites": [["Ge", "2i", 0.1141, 0.2519, 0.1172], ["Ge", "2i", 0.2436, 0.6238, 0.6297], ["Ge", "2i", 0.2426, 0.8629, 0.371], ["Ge", "2i", 0.3783, 0.2491, 0.8775], ["Se", "2i", 0.299, 0.2985, 0.3499], ["S", "2i", 0.1939, 0.2135, 0.657], ["S", "2i", 0.2077, 0.6946, 0.1495], ["S", "2i", 0.2966, 0.8087, 0.8512]], "starting_structure": "an ordered model of a disordered alloy, made by putting other elements into a structure from the Materials Project or the Crystallography Open Database and relaxing it with the learned potential PET-OMat"}, "defect_in_r²SCAN+rVV10": {"supercell_vectors_Å": [[2.353, -11.303, 0.0], [-11.546, -0.059, -0.001], [-3.515, 2.827, -10.665]], "the_16_nearest_atoms_from_the_guest_by_charge_Å": {"0": [["Ge", 0.16, -2.69, 0.14], ["Ge", 2.69, 0.38, 0.13], ["Ge", -0.53, 0.39, -2.69], ["Ge", -3.23, 0.31, 0.1], ["Ge", -0.98, 3.11, 0.12], ["Ge", -1.31, 0.99, 2.91], ["Se", 1.2, 1.4, 3.14], ["S", -0.53, 2.8, -2.27], ["S", -2.89, -0.1, -2.29], ["S", -2.21, -2.95, -0.18], ["S", 2.44, 2.77, -0.16], ["S", 2.94, -0.07, -2.25], ["S", -1.17, -1.42, 3.22], ["S", 0.64, -2.9, -2.23], ["Ge", 2.23, -1.74, 2.88], ["S", -3.35, 2.71, -0.16]]}}}, "notes": {"on all the methods": ["Charges from +2 to −2 were calculated, in a supercell of 64 atoms whose images lie 11.5 Å apart. There, at one mean-value k-point, away from Γ, VASP relaxed 33 defect structures with PBEsol, and then, with r²SCAN+rVV10, the best at each charge that the defect held. A relaxation stops, often at its first step in the second functional, once it is predicted to gain under 4 meV more in the first or 8 meV in the second (16 after its first step), and that gain is counted. One that runs out of steps may have up to 50 meV left. The size correction (after Kumagai and Oba) uses a static permittivity of 17 to 21 by axis. Of the structures in PBEsol, 4 began from random distortions, at a charge of 0. Where PBEsol left other forms near the best there, the lowest few were relaxed in r²SCAN+rVV10 too. That stage found no clearly lower state that is counted.", "An electron that might trap itself beside it wasn't sought.", "Only the nearest neighbours are listed, so longer bonds may be left out.", "Every value leaves out spin–orbit coupling, which in r²SCAN+rVV10 hardly changes the host's gap.", "The host was relaxed with its symmetry kept. On a coarser k-mesh that both codes took, VASP's gap with the supercell's PAW files differs from our DFT code's in HSE06 by +0.005 eV (+0.3%), and in DD-RSH-CAM by +0.045 eV (+2.9%). The conduction-band bottom is set by our DFT code's gap, so depths below it from VASP's cells would change by as much against VASP's own.", "DD-RSH-CAM's share of exact exchange comes from the electronic permittivity in r²SCAN, and wasn't made self-consistent. Fitted to the screening in the random-phase approximation on r²SCAN's bands, its inverse range is 1.26 Å⁻¹.", "The search can still miss a lower structure. In 91 settled defects of a random sample, twelve further random starting structures at each charge that they held lowered the least energy at some Fermi level by over 0.1 eV in 11, in r²SCAN's first supercell. The median of those falls was 0.4 eV (17% of the gap), and the largest 1.9 eV. Counting unstable charges too, 27 of 424 states fell by over 0.1 eV. This record's values include no such further random structures.", "To scale any error here, 0.1 eV is 6.2% of this crystal's gap in HSE06. The tests and other runs of ours that the methods' notes cite mostly used earlier builds of the programs."], "on r²SCAN+rVV10": ["Aligned by the mean electrostatic potential, HSE06's valence-band top lies 0.19 eV below r²SCAN+rVV10's, and its conduction-band bottom 0.19 eV above r²SCAN+rVV10's, whose gap is 1.24 eV with the supercell's settings. Unless it is said below, a deep level stays put while those edges move, so its depth changes by that edge's shift.", "With r²SCAN+rVV10, VASP also relaxed the states that are stable or nearly so in a larger supercell, of 144 atoms whose images lie 15.3 Å apart, and corrected them likewise. That changed their energies by 0.00 eV at 0. In that cell they and the perfect crystal were last relaxed with four k-points in place of one, which by itself changed their energies by up to 0.01 eV. The results include those changes, while the structures are the first cell's. Any other charge takes the change of the nearest one that was repeated. Counting from the valence-band top, the first cell alone gave no level in the gap.", "The defect is neutral at every Fermi level, with no level in the gap.", "At a charge of 0, it has 5 Ge at 2.70 to 3.26 Å, where Se had 5 Ge at 2.54 to 3.30 Å.", "These energies put the crystal 27 meV per atom above its competing phases of other formulas, which is within the functional's error, so it is taken as level with them, which narrows the chemical potentials' range or fixes them.", "With the Fermi level at the valence-band top, the formation energy is 2.28 eV at a charge of +2. By these runs that charge is never stable, and in a larger cell the defect may not keep it.", "The chemical potentials rest on energies at 0 K in r²SCAN+rVV10, by our DFT code, of the elements, the host and any competing phases, each relaxed within its symmetry and searched for lower magnetic states in small cells. Those phases were picked from lists of known and predicted crystals by earlier calculations and learned potentials' estimates, so one may have been missed. Unmeasured cells that seem to be only the host with a little of the guest weren't counted.", "The formation energy depends only on the difference between the two chemical potentials, and other pairs may give the same."], "on HSE06": ["Our DFT code then relaxed the perfect cell and two of the defect's structures in HSE06, on the same lattice but without dispersion forces. The perfect cell's atoms moved by up to 0.02 Å, which gained 0.02 eV, and the defect's structures were given the same moves beforehand. The valence-band top and the gap of 1.64 eV are HSE06's by our DFT code for the crystal's own cell, whose atoms were relaxed likewise, but on a k-mesh and with its symmetry kept. That widened the gap by 0.02 eV.", "At each structure's end our DFT code searched for a lower electronic state, with the net spin free. The atoms were held in that search, so it can miss a state that is lower only once they have moved. For the states that count it found none more than 0.03 eV lower.", "With r²SCAN+rVV10, VASP also relaxed the states that are stable or nearly so in a larger supercell, of 144 atoms whose images lie 15.3 Å apart, and corrected them likewise. That changed their energies by 0.00 eV at 0. In that cell they and the perfect crystal were last relaxed with four k-points in place of one, which by itself changed their energies by up to 0.01 eV. HSE06 wasn't run in that cell, and its energies at those charges are given the same changes. Any other charge takes the change of the nearest one that was repeated.", "The defect is neutral at every Fermi level, with no level found in the gap. No positive state was found to be stable in the gap. No negative state was found to be stable in the gap.", "Counting from the valence-band top, the study from r²SCAN+rVV10's energies, in HSE06's gap of 1.62 eV on r²SCAN's structure, has no level in the gap.", "At a charge of 0, it has 5 Ge at 2.70 to 3.26 Å, where Se had 5 Ge at 2.54 to 3.31 Å.", "The defect's own relaxation in HSE06 gained 0.02 eV at +2 and 0.00 eV at 0."], "on DD-RSH-CAM": ["Our DFT code then relaxed the perfect cell and two of the defect's structures in DD-RSH-CAM, on the same lattice but without dispersion forces. The perfect cell's atoms moved by up to 0.01 Å, which gained 0.01 eV, and the defect's structures were given the same moves beforehand. The valence-band top and the gap of 1.57 eV are DD-RSH-CAM's by our DFT code for the crystal's own cell, whose atoms were relaxed likewise, but on a k-mesh and with its symmetry kept. That widened the gap by 0.01 eV. DD-RSH-CAM's share of exact exchange falls from 100% at short range to 9% at long range, which is the inverse of the crystal's electronic permittivity, and is half way between at 0.4 Å.", "At each structure's end our DFT code searched for a lower electronic state, with the net spin free. The atoms were held in that search, so it can miss a state that is lower only once they have moved. For the states that count it found none more than 0.03 eV lower.", "With r²SCAN+rVV10, VASP also relaxed the states that are stable or nearly so in a larger supercell, of 144 atoms whose images lie 15.3 Å apart, and corrected them likewise. That changed their energies by 0.00 eV at 0. In that cell they and the perfect crystal were last relaxed with four k-points in place of one, which by itself changed their energies by up to 0.01 eV. DD-RSH-CAM wasn't run in that cell, and its energies at those charges are given the same changes. Any other charge takes the change of the nearest one that was repeated.", "The defect is neutral at every Fermi level, with no level found in the gap. No positive state was found to be stable in the gap. No negative state was found to be stable in the gap.", "Counting from the valence-band top, the study from r²SCAN+rVV10's energies, in HSE06's gap of 1.6 eV, has no level in the gap.", "At a charge of 0, it has 5 Ge at 2.71 to 3.25 Å, where Se had 5 Ge at 2.54 to 3.30 Å.", "The defect's own relaxation in DD-RSH-CAM gained 0.02 eV at +2 and 0.00 eV at 0."]}, "run_times": ["HSE06 single point, with a search for lower states, in our DFT code (64 atoms): 176 s on 8 vCPUs (AMD EPYC).", "HSE06 relaxation, with a search for lower states, in our DFT code, 3 runs (64 atoms): 109 to 331 s each on 8 vCPUs (AMD EPYC).", "HSE06 band edges of the host in our DFT code, 2 runs (16 atoms): 18 to 26 s each on 16 vCPUs (AMD EPYC).", "HSE06 relaxation of the host's own cell in our DFT code (16 atoms): 64 s on 8 vCPUs (Intel Xeon).", "DD-RSH-CAM single point, with a search for lower states, in our DFT code (64 atoms): 337 s on 8 vCPUs (AMD EPYC).", "DD-RSH-CAM relaxation, with a search for lower states, in our DFT code, 3 runs (64 atoms): 144 to 471 s each on 8 vCPUs (AMD EPYC, Intel Xeon).", "DD-RSH-CAM band edges of the host in our DFT code, 2 runs (16 atoms): 22 to 32 s each on 16 vCPUs (AMD EPYC).", "DD-RSH-CAM relaxation of the host's own cell in our DFT code (16 atoms): 215 s on 8 vCPUs (Intel Xeon).", "HSE06 single point of a reference in our DFT code, 2 runs (3 atoms): 17 to 22 s each on 8 vCPUs (AMD EPYC).", "r²SCAN+rVV10 single point, with a search for lower states, in our DFT code, 2 runs (64 atoms): 51 to 96 s each on 8 vCPUs (AMD EPYC).", "r²SCAN+rVV10 single point of a reference in our DFT code, 2 runs (3 atoms): 3 to 18 s each on 8 vCPUs (AMD EPYC, Intel Xeon)."]}